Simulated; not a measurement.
{"formula": "CeAuGeH", "space_group": "P4/nmm", "property": "magnetic ground state among collinear orders", "method": {"name": "r²SCAN", "program": "dft", "known_error": "On compounds of Ce, Yb and the actinides in our tests, it told rightly whether a magnet has a net moment or is an antiferromagnet in 29 of 41, and gave moments to 30 of 43 that have no magnetic order. Its competing phases and elements may have used any of our builds. Put on one zero, their energies agreed within 0.13 meV per atom in nine of ten, but about one magnetic run in fifty ended in another state."}, "notes": ["The moments are spins alone, and a site's is that within a sphere whose radius is about 0.4 of its atom's shortest bond.", "The values with spin–orbit coupling rest on a further run, with no atom moved and the spins started along c. All the others leave it out. A small change in Ce's spin doesn't show that the coupling matters little.", "r²SCAN leaves the 4f electron of trivalent Ce at the Fermi level, which can make an insulator a metal. A partly filled 4f shell has several states in r²SCAN, and a calculation can end in one that is up to 0.1 eV per atom above the lowest.", "r²SCAN can give a metal moments that are too large, or that the real one lacks, and can choose the wrong order.", "The moment on Ce is the spin alone, without the orbital moment, which opposes the spin and is usually larger."], "caution": "Some of these results are doubtful; see the notes after them.", "structure": {"origin_choice": 2, "cell": {"a": 4.29, "c": 7.472}, "sites": [["Ce", "2c", 0.25, 0.25, 0.343], ["Au", "2a", 0.75, 0.25, 0], ["Ge", "2c", 0.25, 0.25, 0.7881], ["H", "2b", 0.75, 0.25, 0.5]], "relaxed_in": "r²SCAN", "starting_structure": "a calculated one, made by putting other elements into a structure from the Materials Project or the Crystallography Open Database and relaxing it with the learned potential PET-OMat"}, "values": {"magnetic_order": "antiferromagnetic", "kind_of_order_is_decided_in_this_method": true, "net_moment_μB_per_formula_unit": 0.0, "site_moments_μB": {"Ce": [0.84, -0.84]}, "with_spin_orbit": {"sizes_of_spin_moments_μB": {"Ce": 0.81}}, "without_it_on_the_same_k_points": {"sizes_of_spin_moments_μB": {"Ce": 0.83}}, "list_of_orders_from_another_structure_or_filling": [{"order": "spins opposed in half of the Ce–Ce pairs at 3.79 Å, half at 4.26 Å and half at 5.93 Å", "energy_meV_per_magnetic_atom": -60}, {"order": "spins opposed in half of the Ce–Ce pairs at 3.79 Å, all at 4.26 Å and half at 5.93 Å", "energy_meV_per_magnetic_atom": -47}, {"order": "spins opposed in none of the Ce–Ce pairs at 3.79 Å, none at 4.26 Å and all at 5.93 Å", "energy_meV_per_magnetic_atom": -46}, {"order": "the ground state's order (spins opposed in all of the Ce–Ce pairs at 3.79 Å, none at 4.26 Å and all at 5.93 Å)", "energy_meV_per_magnetic_atom": -43}, {"order": "parallel spins (0.7 μB on Ce)", "energy_meV_per_magnetic_atom": 0}]}, "ground_state": {"method": "r²SCAN", "program": "dft", "energy_above_hull_meV_per_atom": 8}, "notes_on_the_results": {"notes": ["By their coarse meshes of k-points, the list's energies can be several meV off.", "Spins are opposed in all of the Ce–Ce pairs at 3.83 Å and in none at 4.29 Å. The spins form alternating (001) layers, 2.4 to 5.1 Å apart.", "This is the lowest state found from nine collinear starts. The list's distances and energies, per Ce, are from rougher runs with fewer k-points, on the structure to which parallel spins first relaxed. With the two compared states relaxed and with the full k-points, this state lies 12.5 meV per Ce below parallel spins. The order that is lowest in the list ends 8.3 meV per Ce above this one. The list leaves out further states, from −34 up.", "Parallel spins gain 63 meV per Ce by a distortion that changes the crystal's symmetry, to which an opposed order led, and the comparison allows for that. Much of that gain may come from another filling of the f orbitals, and not from the atoms' moves.", "A distortion to a lower symmetry shifts atoms by up to 0.01 Å, which is averaged out in the structure that is given.", "The list is from before parallel spins gained 63 meV per Ce, so its differences hold much of that gain, and aren't couplings of the spins."]}}